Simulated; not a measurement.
{"formula": "NaMgH3", "space_group": "Pnma", "property": "Seebeck coefficient against doping and temperature", "of": {"carriers": "holes"}, "method": {"name": "Boltzmann equation at a constant relaxation time, on HSE06's bands with spin–orbit coupling, as our own script fitted them to its levels and r²SCAN's", "program": "The DFT code and BoltzTraP2 26.3.1", "known_error": "In our only tests with gaps over 1 eV in r²SCAN, on three oxides and TiCoSb, whose gaps reach 2.2 eV, it fell short of all 14 measured coefficients, typically by a third."}, "notes": ["BoltzTraP2 interpolated the bands from 146 k-points that symmetry leaves distinct, and misses further points near the edges by about 1 meV.", "Each mass is that of one parabolic band with as many holes and the same conductivity or Seebeck coefficient.", "The values without an axis are for grains of all orientations side by side.", "While one sign of carrier conducts, the coefficient depends on how the relaxation time changes with energy, and not on its length. The second set of values has scattering in proportion to the density of states, which in doped crystals missed measurements by more, nearly always falling short, and sometimes had the wrong sign.", "Doping only moves the Fermi level in the static crystal's bands, which is crude at 10²¹ per cm³. Phonon drag and polarons are left out, and whether the crystal can be so doped or so heated isn't calculated.", "The remaining notes are on the crystal's structure and ground state.", "The gap in r²SCAN is typically 20 to 30% too narrow, by our tests."], "structure": {"cell": {"a": 5.415, "b": 7.604, "c": 5.333}, "sites": [["Na", "4c", 0.0317, 0.25, 0.5061], ["Mg", "4a", 0, 0, 0], ["H", "4c", -0.0245, 0.25, 0.08], ["H", "8d", 0.2075, 0.5418, 0.2938]], "relaxed_in": "r²SCAN", "starting_structure": "a measured one from the Crystallography Open Database"}, "values": {"net_doping_per_cm3": [1e+18, 1e+19, 1e+20, 1e+21], "seebeck_coefficient_microvolt_per_K": {"300 K": [523, 327, 147, 80], "600 K": [640, 443, 256, 134], "900 K": [724, 526, 334, 172]}, "seebeck_coefficient_with_scattering_by_density_of_states_microvolt_per_K": {"300 K": [474, 279, 108, -5], "600 K": [560, 362, 172, 35], "900 K": [619, 421, 228, 73]}, "seebeck_coefficient_by_axis_microvolt_per_K": {"a": {"300 K": [525, 328, 148, 75], "600 K": [638, 441, 254, 128], "900 K": [718, 520, 327, 164]}, "b": {"300 K": [518, 322, 142, 96], "600 K": [648, 452, 268, 158], "900 K": [749, 551, 360, 199]}, "c": {"300 K": [524, 328, 148, 73], "600 K": [637, 439, 252, 123], "900 K": [714, 516, 323, 159]}}, "conductivity_over_relaxation_time_1e18_per_ohm_m_s": {"300 K": [0.023, 0.23, 2.3, 22], "600 K": [0.023, 0.23, 2.3, 21], "900 K": [0.022, 0.22, 2.2, 20]}, "conductivity_over_relaxation_time_by_axis_1e18_per_ohm_m_s": {"a": {"300 K": [0.027, 0.27, 2.8, 25], "600 K": [0.027, 0.27, 2.7, 24], "900 K": [0.025, 0.25, 2.5, 23]}, "b": {"300 K": [0.016, 0.16, 1.6, 16], "600 K": [0.016, 0.16, 1.6, 17], "900 K": [0.016, 0.16, 1.6, 17]}, "c": {"300 K": [0.026, 0.27, 2.7, 25], "600 K": [0.026, 0.26, 2.6, 23], "900 K": [0.024, 0.24, 2.4, 21]}}, "fermi_level_below_the_valence_band_top_eV": {"300 K": [-0.09, -0.03, 0.05, 0.23], "600 K": [-0.24, -0.12, 0.01, 0.21], "900 K": [-0.43, -0.25, -0.06, 0.17]}, "conductivity_mass_in_electron_masses": {"300 K": [1.2, 1.2, 1.2, 1.3], "600 K": [1.2, 1.2, 1.2, 1.3], "900 K": [1.3, 1.3, 1.3, 1.4]}, "seebeck_mass_in_electron_masses": {"300 K": [1.3, 1.3, 1.3, 2.8], "600 K": [1.6, 1.6, 1.7, 2.6], "900 K": [2.0, 2.0, 2.1, 2.5]}, "highest_power_factor_over_relaxation_time_1e10_W_per_m_K2_s": {"300 K": 14, "600 K": 38, "900 K": 60}, "doping_at_that_power_factor_per_cm3": {"300 K": 1e+21, "600 K": 1e+21, "900 K": 1e+21}, "seebeck_coefficient_at_that_power_factor_microvolt_per_K": {"300 K": 80, "600 K": 134, "900 K": 172}, "with_a_coefficient_of_at_least_100_microvolt_per_K": {"highest_power_factor_over_relaxation_time_1e10_W_per_m_K2_s": {"300 K": 5.3}, "doping_at_that_power_factor_per_cm3": {"300 K": 2e+20}, "seebeck_coefficient_at_that_power_factor_microvolt_per_K": {"300 K": 100}}, "gap_of_these_bands_eV": 4.53}, "ground_state": {"method": "r²SCAN", "program": "dft", "energy_above_hull_meV_per_atom": 0, "magnetic_order": "none"}, "notes_on_the_results": {"notes": ["The bands are r²SCAN's, corrected by a fit to HSE06's own levels at 44 k-points. Near the edges the fit misses a point that is left out of it by about 3 meV, on average.", "The bands have a gap of 4.53 eV, against a gap of 4.14 eV in r²SCAN with spin–orbit coupling.", "Within 0.3 eV of their top, the valence bands have maxima at Γ (one valley), at the zone-boundary point k = (0.5, 0, 0.5) (one valley, 0.20 eV lower) and at the zone-boundary point k = (0.5, 0, 0.5) (one valley, 0.22 eV lower). Here k is in the reciprocal axes of the conventional cell. Valleys with a barrier of under 15 meV between them count as one.", "The highest power factor is sought among the dopings of 10¹⁷ to 10²¹ per cm³ that give the coefficient the carriers' own sign, and leave the Fermi level within 0.5 eV of the gap. At 300, 600 and 900 K it is still rising at one of those limits. At 300 K its coefficient is under 100 μV/K in size, so the carriers' own conduction of heat would leave a poor thermoelectric."]}, "run_times": {"this_property": ["r²SCAN+SOC single point with band energies, 4 runs (20 atoms, 36 k-points): from 8 s (bands at 10 k-points) to 18 s (bands at 100 k-points) on 16 vCPUs (AMD EPYC), summing to 50 s.", "Gaussian-process model of a hybrid's correction to the bands, 3 runs: 1 to 2 s each on 4 vCPUs (AMD EPYC), summing to 5 s.", "HSE06+SOC single point with band energies, 2 runs (20 atoms, 24 k-points, light settings): 68 s (bands at 19 k-points) and 70 s (bands at 15 k-points) on 16 vCPUs (AMD EPYC).", "BoltzTraP2, band interpolation and Boltzmann transport (20 atoms, 8 bands, 146 irreducible k-points): 5 s on 4 vCPUs (AMD EPYC).", "BoltzTraP2, band interpolation and search for valleys (20 atoms, 8 bands, 146 irreducible k-points): 3 s on 4 vCPUs (AMD EPYC).", "Together these used 51 vCPU-minutes."]}}